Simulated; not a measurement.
{"formula": "Ti3W", "space_group": "Fm-3m", "property": "thermal expansion", "method": {"name": "the quasi-harmonic approximation to first order (Grüneisen's relation), by finite displacements in r²SCAN", "program": "The DFT code for the forces and stresses, with our own scripts for the phonons and their sums", "known_error": "In our test of r²SCAN on 24 metals, mostly elements, which left out unsettled results, the mean coefficient near 300 K was typically 10% from the measured one, and nine in ten were within 27%."}, "notes": ["Wavevectors q are in the reciprocal axes of the conventional cell.", "The values leave out spin–orbit coupling.", "The remaining notes are on the crystal's structure and ground state.", "r²SCAN can give a metal moments that are too large, or that the real one lacks, and can choose the wrong order."], "caution": "Some of these results are doubtful; see the notes after them.", "structure": {"cell": {"a": 6.418}, "sites": [["Ti", "4a", 0, 0, 0], ["Ti", "8c", 0.25, 0.25, 0.25], ["W", "4b", 0.5, 0.5, 0.5]], "relaxed_in": "r²SCAN", "starting_structure": "an ordered model of a disordered alloy, made by putting other elements into a structure from the Materials Project or the Crystallography Open Database and relaxing it with the learned potential PET-OMat"}, "values": {"mean_linear_expansion_at_300_K_1e-6_per_K": null}, "ground_state": {"method": "r²SCAN", "program": "dft", "energy_above_hull_meV_per_atom": 81, "magnetic_order": "ferromagnetic"}, "notes_on_the_results": {"notes": ["The expansion isn't settled, since in the learned potential PET-OMat, which relaxes the structure in place of DFT, the crystal has an imaginary mode of 66i cm⁻¹ at rest or under a slight strain, and in DFT a shear, with a strain of up to 5% and the atoms shifted by up to 0.05 Å in the way that the learned potential PET-OMat predicts, lowers its energy by only 3.0 meV per atom with nothing relaxed. With little or no gap, the k-points can feign a fall of several meV per atom, and we trust one only from 10, so whether the crystal is unstable isn't known. The numbers that follow may be far off, and aren't counted as results. The phonons are frozen waves at 5 special wavevectors, in supercells of up to 16 atoms, with the crystal pulled and pushed by up to 0.8%. As a check, a set that samples the zone more coarsely (3 special wavevectors, in supercells of up to 16 atoms) gives a mean coefficient of 8.8 × 10⁻⁶/K and a mean Grüneisen parameter of 1.61. Both sets were chosen from the lattice alone, since none of the learned potentials could guide the choice.", "At 300 K the mean linear coefficient is 8.9 × 10⁻⁶/K. The mean coefficient is 6.3 at 100 K, 8.3 at 200 K, 9.1 at 400 K, 9.3 at 500 K, 9.5 at 700 K, 9.7 at 1000 K and 9.9 at 1300 K, and averages 9.4 from 300 to 1000 K. The modes and the stiffness are kept as at 0 K, so above 300 K a real crystal's coefficient usually rises further than these do.", "At 300 K the coefficient is the mean Grüneisen parameter, 1.62, times the heat capacity, 2.47 J/(K cm³), over three times the bulk modulus, 149.9 GPa by Reuss's bound, all at the volume that zero-point motion gives at 0 K. The first two multiply to the thermal pressure coefficient, by which the pressure rises at fixed volume: 3.99 MPa/K. The full quasi-harmonic approximation, which lets the crystal soften as it swells and here, as a simplification, takes each frequency as a straight line in the strain, gives 9.2 × 10⁻⁶/K, which is no surer.", "The lowest third of the modes, at 78 cm⁻¹ on average and with 60% of their kinetic energy on W, have a Grüneisen parameter of 1.79, and add 3.3 × 10⁻⁶/K to the mean coefficient. For the middle third (155 cm⁻¹, 87% on Ti) those are 1.55 and 2.7, and for the highest (227 cm⁻¹, 98% on Ti) 1.60 and 2.7. In the coarser set of wavevectors the parameters differ from these by up to 0.07, and the frequencies by up to 2%. The electrons add 0.2 × 10⁻⁶/K to the mean coefficient. No mode at these wavevectors has a negative Grüneisen parameter.", "Zero-point motion changes the static crystal's volume by +0.30%, and warming to 300 K by a further +0.58%, which makes 16.67 Å³ per atom. That takes the bulk modulus from the static crystal's 151.3 GPa to 147.2. The heat capacity at 300 K is 24.6 J/(K·mol of atoms) at constant volume, and 25.0 at constant pressure. Of each, 1.0 is the electrons'.", "The calculated modes' frequencies follow, in cm⁻¹ at the volume of 0 K, with each one's Grüneisen parameter under an even pressure in brackets. At q = (1/4, 1/4, 1/4), which stands for 12.5% of the zone: 2 × 32 (2.23), 78 (1.99), 2 × 97 (2.40), 122 (1.51), 2 × 194 (1.81), 207 (1.68), 236 (1.53), 2 × 243 (1.51). At q = (1/2, 0, 0), which stands for 12.5% of the zone: 2 × 45 (2.01), 87 (1.94), 2 × 92 (2.38), 157 (1.24), 2 × 200 (1.99), 203 (1.26), 232 (1.55), 2 × 239 (1.38). At q = (3/4, 1/4, 1/4), which stands for 37.5% of the zone: 69 (1.90), 79 (1.47), 91 (1.68), 94 (1.54), 120 (1.48), 139 (1.43), 181 (1.33), 182 (1.62), 211 (1.80), 222 (1.31), 228 (1.82), 245 (1.65). At q = (1/2, 1/2, 0), which stands for 25.0% of the zone: 54 (1.99), 80 (1.31), 83 (1.27), 109 (1.26), 109 (1.92), 125 (1.66), 169 (1.55), 187 (1.63), 187 (1.82), 232 (1.79), 243 (1.81), 246 (1.30). At W, which stands for 12.5% of the zone: 83 (1.53), 2 × 95 (1.74), 102 (1.48), 2 × 141 (1.59), 173 (0.80), 204 (1.04), 2 × 209 (1.51), 212 (2.13), 246 (1.83).", "In DFT the crystal has no imaginary mode at the wavevectors that were calculated for these numbers, at the volume that it has at rest. The electrons are smeared by 0.25 eV, which can hide an instability that comes from states near the Fermi level. If it has a very soft mode after all, so few wavevectors miss what that adds. Left out are defects, melting and other changes of phase, and any anharmonicity beyond the modes' shift with strain. The spins are held in their order of 0 K at every temperature, so the change of volume as that order is lost, as in Invar, is left out too, as is their heat capacity. In our test the first-order coefficient in plain r²SCAN was 15% too low for Ti, and 11% for Cu.", "Its harmonic spectrum, by frozen waves, leaves it unsettled whether any mode is imaginary.", "The remaining notes are on the crystal's structure and ground state.", "Another structure of this formula, one from Alexandria in space group P2_1/m, lies 12 meV per atom below the crystal."]}, "run_times": {"this_property": ["The learned potential PET-OMat, relaxation, and quasi-harmonic phonons in supercells (4-atom unit cell): 36 s on 4 vCPUs (AMD EPYC).", "The learned potential PET-OMAD, relaxation, and quasi-harmonic phonons in supercells (4-atom unit cell): 37 s on 4 vCPUs (AMD EPYC).", "The learned potential PET-MAD, relaxation, and quasi-harmonic phonons in supercells (4-atom unit cell): 59 s on 4 vCPUs (AMD EPYC).", "The learned potential PET-OMat, search for soft phonons and shears in small supercells, with nothing relaxed (4-atom unit cell, 11 irreducible q-points): 25 s on 4 vCPUs (AMD EPYC).", "The learned potential PET-MAD, search for soft phonons and shears in small supercells, with nothing relaxed (4-atom unit cell, 11 irreducible q-points): 30 s on 4 vCPUs (AMD EPYC).", "r²SCAN single point, 8 runs (spin-polarised): from 16 s (4 atoms, 13×13×13 k-mesh) to 22 s (4 atoms, 15×15×15 k-mesh) on 4 vCPUs (AMD EPYC), summing to 2.4 min.", "r²SCAN single point, 34 runs (spin-polarised): from 9 s (4 atoms, 15×15×15 k-mesh) to 84 s (16 atoms, 128 k-points) on 16 vCPUs (AMD EPYC), summing to 26 min.", "Together these used 7.2 vCPU-hours."]}}